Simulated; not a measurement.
{"formula": "Zr3Cu4Zn4", "space_group": "Immm", "property": "optical response and colour of a metal", "method": {"name": "r²SCAN", "program": "dft", "known_error": "In our tests on 21 metals, its reflectance near 633 nm missed the measured one by 4 percentage points in the median, but by 19 to 28 in copper, TiN and AuAl₂, and in an earlier test by 38 in VN."}, "notes": ["The spectrum is that of independent particles, without local fields or spin–orbit coupling. The free electrons' damping isn't calculated, but taken as 0.1 eV. The transitions between bands are smeared by 0.1 eV, and their lifetimes, which would smooth peaks and dips, are left out.", "A reflectance is a flat surface's at normal incidence, and the colour is that of its mirror reflection in daylight. They and ε are means over polarisations. The film is free-standing and has that mean ε, and the sunlight is AM1.5G. The sphere is far smaller than the wavelength, and a value for a range is a mean over photon energy.", "r²SCAN puts the filled d bands of Cu too high, so any transitions from them begin too low, in a true metal by some tenths of an eV.", "The lowest plasmon is taken as the first energy at which ε₁ rises through zero with an ε₂ under 2, or under 5 if that zero is sharp. The strongest peak of energy loss can lie far higher. Over 8 eV ε₁ often grazes zero, so the plasmon can be many eV wide, and another zero could have counted. Its energy hasn't been tested against measurement."], "values": {"unscreened_plasma_energy_of_free_electrons_eV": 4.32, "least_unscreened_plasma_energy_over_polarisations_eV": 2.47, "polarisation_of_plasmon_and_onset": "along a", "lowest_plasmon_eV": 14.47, "interband_onset_eV": null, "reflectance_percent": {"450 nm": 52, "550 nm": 59, "633 nm": 63, "650 nm": 63}, "permittivity_at_633_nm": {"ε1": -9.4, "ε2": 20}, "interband_ε2": {"0.5 eV": 91, "0.75 eV": 59, "1 eV": 40, "1.25 eV": 31, "1.5 eV": 27, "2 eV": 18, "3 eV": 12, "5 eV": 7.6}, "plasmonic_quality_−ε1/ε2_at_633_nm": 0.48, "colour_CIELAB": {"L*": 81, "a*": 2, "b*": 7, "C*": 7}, "sunlight_absorbed_by_an_opaque_piece_percent": 37, "daylight_through_a_10_nm_film_percent": 28, "width_of_hyperbolic_range_eV": 0.0, "absorption_of_a_small_sphere_in_water_um2_per_um3": {"400 to 700 nm": 16, "700 to 1350 nm": 4.8}, "mean_interband_ε2_from_800_to_2500_nm": 46}, "structure": {"cell": {"a": 2.966, "b": 4.267, "c": 26.798}, "sites": [["Zr", "2a", 0, 0, 0], ["Zr", "4j", 0.5, 0, 0.3597], ["Cu", "4i", 0, 0, 0.4537], ["Cu", "4j", 0.5, 0, 0.1855], ["Zn", "4i", 0, 0, 0.2628], ["Zn", "4j", 0.5, 0, 0.0933]], "relaxed_in": "r²SCAN", "starting_structure": "a calculated one from the Alexandria database"}, "ground_state": {"method": "r²SCAN", "program": "dft", "energy_above_hull_meV_per_atom": 81, "magnetic_order": "none"}, "notes_on_the_results": {"notes": ["The free electrons' plasma energy is 4.32 eV (6.1 along a, 3.5 along b and 2.5 along c). The plasmon is given for light polarised along a, where the crystal conducts best. With the transitions between bands, the lowest plasmon lies at 14.47 eV, where that polarisation's ε₁ rises through zero and ε₂, with the free electrons' part, is 0.67.", "For light polarised along a, the ε₂ of the transitions between bands is already over 1 at 0.3 eV, the lowest energy that is looked at, so no onset is given. A clear window, in which it stays under 1 just above the plasmon, is looked for only where the plasmon lies under 5 eV.", "At 633 nm, by axis, ε is −24 + 20i along a, −0.04 + 17i along b and −4.1 + 21i along c. Depending on the polarisation, it reflects 79% along a, 52% along b and 58% along c, a contrast of 27 points.", "The absorption of a small sphere of it in water has no strong, clear peak between 0.5 and 5 eV, but rises to 61 μm² per μm³ by 5 eV. The sphere's plasmon needs ε₁ near −3.5 and a small ε₂.", "From 2.39 eV to 3.54 eV, ε₁ is negative for one polarisation and positive for another, and that is the widest of several such stretches. But to count as hyperbolic it has to be larger in size than ε₂ in both, and no such range is 0.05 eV wide. Within that stretch it comes nearest at 2.76 eV, where ε is −9.1 + 10i along a, 2.2 + 13i along b and 1.8 + 14i along c."]}, "run_times": {"this_property": ["r²SCAN single point with independent-particle optics (11 atoms, 384 k-points, 192-point k-mesh for the optics, 152 bands, k·p interpolation between the k-points): 3.2 min on 4 vCPUs (AMD EPYC)."]}}